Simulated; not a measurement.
{"formula": "YbNiGe", "space_group": "Pnma", "property": "relaxed structure and formation energy", "method": {"name": "r²SCAN", "program": "our DFT code", "known_error": "On alloys and other crystals with few anions or none in our tests, it missed measured formation enthalpies by 0.05 eV per atom and volumes by 1.5% on average. Its competing phases and elements may have used any of our builds. Put on one zero, their energies agreed within 0.13 meV per atom in nine of ten, but about one magnetic run in fifty ended in another state."}, "notes": ["A learned potential took the relaxation's first steps, and DFT finished it. No distortion of lower symmetry was looked for, except any that an order of spins or orbitals brings, so the crystal may be unstable against one.", "The values with spin–orbit coupling rest on a further run, with no atom moved. All the others leave it out. In our tests on six compounds, our DFT code and VASP differed by 0.01 eV per atom on average in the coupling's effect on the formation energy.", "The hull is built from a list of measured and predicted phases of these elements, in the same method. Most of those were relaxed by a learned potential and then loosely by DFT, which in a few left the potential's cell as it was.", "In our tests the cohesive energies of 22 transition metals missed by 0.4 eV per atom on average, and a compound carries its elements' errors in proportion.", "The states at the Fermi level are averaged over about 0.1 eV.", "The formation energy is relative to fcc Yb, ferromagnetic fcc Ni and diamond Ge.", "r²SCAN binds trivalent Yb too weakly, by about 0.6 eV for each Yb atom beyond its usual error, and divalent YbCl₂ by 0.4, in our tests against measurement. It also puts Yb's filled 4f levels too high, which narrows the gap of a compound of divalent Yb or closes it.", "This is the lowest state found from 15 collinear starts. The list's distances and energies, per Yb, are from rougher runs with fewer k-points, on the structure relaxed from parallel spins."], "caution": "Some of these results are doubtful; see the notes after them.", "structure": {"cell": {"a": 6.888, "b": 4.216, "c": 7.095}, "sites": [["Yb", "4c", 0.0089, 0.25, 0.1992], ["Ni", "4c", 0.3145, 0.25, 0.9165], ["Ge", "4c", 0.1919, 0.25, 0.589]], "relaxed_in": "r²SCAN", "before_relaxation": {"source": "a calculated one from the Materials Project", "space_group": "Pnma", "cell": {"a": 6.92, "b": 4.272, "c": 7.003}, "sites": [["Yb", "4c", 0.0176, 0.25, 0.1956], ["Ni", "4c", 0.3114, 0.25, 0.9096], ["Ge", "4c", 0.184, 0.25, 0.5849]]}}, "values": {"formation_energy_eV_per_atom": -0.697, "energy_above_hull_meV_per_atom": 0, "cohesive_energy_eV_per_atom": 4.22, "band_gap_eV": 0.0, "states_at_fermi_level_per_eV_per_atom": 1.08, "unenhanced_sommerfeld_coefficient_mJ_per_K2_per_mol_of_atoms": 2.55, "density_g_per_cm3": 9.81, "volume_Å3_per_atom": 17.17, "magnetic_order": "none", "list_of_orders": [{"order": "no moments", "energy_meV_per_magnetic_atom": 0}, {"order": "spins opposed in 3/4 of the Yb–Yb pairs at 3.52 Å (0.3 μB on Yb)", "energy_meV_per_magnetic_atom": 0.7}, {"order": "spins opposed in half of the Yb–Yb pairs at 3.52 Å (0.3 μB on Yb)", "energy_meV_per_magnetic_atom": 1.1}, {"order": "spins opposed in 1/4 of the Yb–Yb pairs at 3.52 Å (0.3 μB on Yb)", "energy_meV_per_magnetic_atom": 1.5}], "formation_energy_with_spin_orbit_eV_per_atom": -0.726, "band_gap_with_spin_orbit_eV": 0.0, "states_at_fermi_level_with_spin_orbit_per_eV_per_atom": 1.83, "dimensions_of_bonding": 3, "is_polar": false, "nearest_neighbours_Å": {"Ni–Ge": 2.44, "Yb–Ni": 2.88}, "neighbours": {"Yb": "6 Ni at 2.88 to 3.17 Å, 6 Ge at 2.94 to 3.05 Å and 4 Yb (2 at 3.52 and 2 at 3.53 Å)", "Ni": "4 Ge (2 at 2.44, 1 at 2.47 and 1 at 2.60 Å) and 6 Yb at 2.88 to 3.17 Å", "Ge": "4 Ni (2 at 2.44, 1 at 2.47 and 1 at 2.60 Å) and 6 Yb at 2.94 to 3.05 Å"}, "shortest_distances_of_other_pairs_Å": {"Ni–Ni": 3.52, "Ge–Ge": 3.61}, "lowest_mixture_of_other_formulas": [{"formula": "Yb3Ni2Ge3", "space_group": "Cmcm", "share_of_atoms": 0.8, "formation_energy_eV_per_atom": -0.734, "structure_is_by_analogy": true}, {"formula": "YbNi4Ge", "space_group": "Cmmm", "share_of_atoms": 0.2, "formation_energy_eV_per_atom": -0.403, "structure_is_by_analogy": true}], "energy_above_that_mixture_meV_per_atom": -29}, "notes_on_the_results": {"notes": ["Learned potentials relaxed some other structures of this formula and put them higher, and DFT didn't calculate them, so one may still be lower. The nearest are in space groups Imm2 and P6_3/mmc, and are estimated to lie about 10 and 40 meV per atom higher.", "The relaxed crystal is itself among the listed phases, one from the Materials Project, and the Materials Project or the COD lists a sample in its space group.", "Spin–orbit coupling's change in the states at the Fermi level is so large that it may come from a sharp peak in the density of states, and is then unreliable."]}, "run_times": {"relaxation_and_ground_state": ["Our DFT code, r²SCAN single point, 14 runs (12 atoms): from 13 s (192 k-points, light settings) to 56 s (160 k-points, spin-polarised, light settings) on 4 vCPUs (AMD EPYC), summing to 7.0 min.", "Our DFT code, r²SCAN single point, 16 runs (spin-polarised): from 10 s (12 atoms, 160 k-points, light settings) to 82 s (24 atoms, 200 k-points) on 16 vCPUs (AMD EPYC), summing to 13 min.", "Our DFT code, r²SCAN relaxation (12 atoms, 180 k-points, 6 steps): 13 s on 16 vCPUs (AMD EPYC).", "Our DFT code, r²SCAN single point with band energies (12 atoms, 224 k-points, bands at 206 k-points): 19 s on 16 vCPUs (AMD EPYC).", "Our DFT code, r²SCAN single point with density of states (12 atoms, 108 k-points, 864-point k-mesh for the density of states): 14 s on 16 vCPUs (AMD EPYC).", "Our DFT code, r²SCAN+SOC single point with density of states (12 atoms, 108 k-points, 864-point k-mesh for the density of states): 51 s on 16 vCPUs (AMD EPYC).", "Together these used 4.3 vCPU-hours."]}}